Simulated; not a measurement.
{"formula": "BaTi4Se8", "space_group": "R-3m", "property": "magnetocrystalline anisotropy and orbital moments", "method": {"name": "r²SCAN with spin–orbit coupling, in the projected form, by second variation, summed by tetrahedra, without the spins' canting", "program": "dft", "known_error": "On 20 ferromagnetic metals in our tests, given their measured structures and orders, it had the measured easy direction for 16 and the anisotropy constant within a factor of two for 10, but another order can reverse its sign. r²SCAN has no unique form for spins that can tilt. On 60 random magnets with small cells, in the DFT code but with smearing, older PAW data and coarser k-meshes, the spin–orbit part in its multicollinear form, which we trust less, differed from the projected form's by a median of 21%, and had the other sign for 6."}, "notes": ["The anisotropy is for 0 K, and includes the dipolar energy. We haven't tested the orbital moments against measurements.", "An element's sites are numbered as they come in the structure.", "The remaining notes are on the crystal's structure and ground state.", "Without a U, r²SCAN+rVV10 can turn an insulating sulfide or selenide with moments into a metal, as r²SCAN did GaV₄S₈ in our tests, though most such metals had no gap in HSE06 either."], "caution": "The crystal's structure or ground state is in some doubt; see the notes after the results.", "structure": {"cell": {"a": 7.211, "c": 23.406}, "sites": [["Ba", "3a", 0, 0, 0], ["Ti", "3b", 0, 0, 0.5], ["Ti", "9d", 0.5, 0, 0.5], ["Se", "6c", 0, 0, 0.2311], ["Se", "18h", 0.1641, 0.8359, 0.5646]], "relaxed_in": "r²SCAN+rVV10", "starting_structure": "a calculated one from the Alexandria database"}, "values": {"anisotropy_constant_MJ_per_m3": -0.077, "anisotropy_energy_meV_per_magnetic_atom": -0.042, "easy_plane_at_right_angles_to": "c", "direction_is_clear_of_the_k_point_error": true, "spin_magnetisation_T": 0.06, "orbital_moments_μB": {"spins along c": {"Ti1": -0.004, "Ti2": -0.005, "Se1": 0.004, "Se2": 0.004}, "spins along a": {"Ti1": -0.01, "Ti2": -0.007, "Se1": 0.003, "Se2": 0.002}}}, "ground_state": {"method": "r²SCAN+rVV10", "program": "dft", "energy_above_hull_meV_per_atom": 22, "magnetic_order": "ferromagnetic", "kind_of_order_is_decided_in_this_method": false}, "notes_on_the_results": {"notes": ["Spin–orbit coupling is added to the collinear state by second variation. In r²SCAN the spin moments within atomic spheres are Ti1 0.50, Ti2 0.40, Se1 −0.04 μB.", "The spins lie in the plane at right angles to c. Along c they cost 0.042 meV per magnetic atom more, so K = −0.077 MJ/m³, to within about 0.023 from the k-points and how they are summed.", "In meV per magnetic atom, the energy along a less that along c is made of −0.043 from spin–orbit coupling in second variation with smearing, +0.002 from removing the smearing and −0.001 from the dipolar fields between the atoms (without a sample's shape). Half the change in each element's spin–orbit energy is Ba +0.001, Ti −0.006, Se −0.043. That splits what two elements cause together equally between them, and would add up to the first part if second order were exact.", "Orbital moments are means over a site's atoms, projected on orthogonalised (Löwdin) atomic orbitals, in second variation, and positive where parallel to the atom's spin.", "The anisotropy field 2|K|/M would be 3.03 T, but no field, magnetic hardness or energy product is given as a value where μ₀M is under 0.2 T.", "The dipolar part is summed over the spin density of the run without spin–orbit coupling. It leaves out each atom's field on itself, taking an atom to be all the points that lie nearest to it.", "In its projected form, r²SCAN sees the spin density only along the direction that is being tested, so a tilt of the spins away from that direction has no exchange field. Symmetry lets the spins cant when they lie along some of these directions. The projected form leaves out the energy of that canting, which can exceed the whole anisotropy, and reverse its sign.", "The finest k-mesh has 800 points. The directions' energies are summed on it by tetrahedra, which have no smearing but converge more slowly with the k-mesh. The density, the spin and orbital moments and the elements' shares have a Gaussian smearing of 0.1 eV. The PAW data and the cutoff, of 495 eV, are the defaults of the DFT code.", "The remaining notes are on the crystal's structure and ground state.", "The magnetic order is undecided, since the lowest states are too close to rank with confidence. DFT often gives a metal weak moments that the real one lacks, so this one's may not be real."]}, "run_times": {"this_property": ["r²SCAN single point (13 atoms, 100 k-points, spin-polarised): 46 s on 4 vCPUs (Intel Xeon).", "NumPy and SciPy, dipolar sum over the spin density: 19 s on 4 vCPUs (Intel Xeon).", "r²SCAN single point with force-theorem magnetic anisotropy, continued from the converged state (13 atoms, 100 k-points, 800-point k-mesh for the non-self-consistent bands, spin-polarised): 6.2 min on 4 vCPUs (Intel Xeon).", "Together these used 29 vCPU-minutes."]}}